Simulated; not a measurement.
{"film": "Rh", "face": "Rh(211)", "precursor": "Rh(CH2CHCH2)(CO)2", "co_reactants": ["H2"], "about": "A calculated cycle of thermal atomic layer deposition (ALD), in growth on one face of the film itself, so it says nothing of nucleation on another material. Its values are calculated, and use a measurement only where they say so. The precursor and the process may never have been tried, and volatility wasn't calculated. * marks an adsorbed species, (g) a gas and (s) a solid. Formulas show which atoms are joined, and no multiple bonds.", "caveat": "In rev-vdW-DF2's tests of this slab with Cl, CO and an adatom, a finer k-mesh than the energies' moved an energy of adsorption by up to 0.02 eV (1.3%), a wider cell (where the site was the same) by 0.006 eV (0.4%), and more held layers by 0.03 eV (1.7%), where the percentages are of those energies' mean size. The clean slab has no moment in rev-vdW-DF2, but r²SCAN+rVV10 has a magnetic state that is 2 meV an atom lower, which isn't used.", "series": ["Thermal ALD on Rh(211) with H2, in which the metal's precursor changes", "Thermal ALD on Rh(211) from Rh(CH2CHCH2)(CO)2, in which the co-reactant changes", "Thermal ALD from Rh(CH2CHCH2)(CO)2 and H2, in which the film or its face changes"], "conditions": "Rh(CH2CHCH2)(CO)2 at 10 Pa for 2 s, then H2 at 100 Pa for 10 s, each followed by 5 s in vacuum.", "method": {"slab": "The slab was cut from the crystal at rev-vdW-DF2's lattice (a = 3.811 Å), and is 8.4 Å thick, with its lowest 50% of atoms held. It has (111) terraces three atoms wide, between (100) steps.", "dft": "Plane-wave PAW DFT in our DFT code. Each adsorbed fragment and each step was calculated alone on a slab about 11 to 14 Å wide. Learned potentials proposed poses and paths, and rev-vdW-DF2 gave the structures and the adsorbates' harmonic vibrations. r²SCAN+rVV10, optB88-vdW and RPBE are single points on those. optB88-vdW is close kin to rev-vdW-DF2, so their agreement shows little. RPBE has no dispersion, and can leave a molecule unbound on those structures, which acts as a false barrier to its landing, so its kinetics means little for bulky precursors.", "network": "The steps were listed by rule: the loss of each ligand, the scissions of small fragments, chosen transfers of H and of ligands, and the ways to volatile products. A step outside that list may be faster. A metal complex or silane that any of our cycles doses is taken only in the pose in which it lands, even where a step makes it on the face. Some have a form that is lower by 0.2 to about 2 eV, so such a step can be far too slow. A larger ligand breaks down only by the one or two routes that a rough search with the learned potential PET-MAD found easiest, and takes H in one order. That choice matters: for one Ru precursor, adding other cycles' carbon fragments cut the growth 7 to 600 times, and the precursor's own deposition thousands of times.", "rates": "Harmonic transition-state theory, on the adsorbates' own modes less a saddle's lowest, with those under 50 cm⁻¹ raised to that, and ideal gases with their full entropy. There's no tunnelling, and equivalent paths count once. Diffusion and a molecule's landing in its adsorbed state are assumed to have no barrier. An atom joins or leaves a solid, with no barrier, as a bare adatom. On a flat face a lone one usually lies well above the solid, so the last ligand may leave more easily at a real step or island. A metal atom can also do so with one of the face's O, as at a kink, and in a further run with one halogen. Either can give etching, which may or may not be real. Where DFT's layers of a compound film's own elements, or of Al or Zn, gather into islands, atoms also pass straight between those and the solids, which can speed etching as well as growth, though a step's values are a lone adatom's. Other atoms first have to leave theirs.", "simulation": "Our own mean-field rate equations, with 15 sites a nm² and nothing fitted to measurements, ran from the clean face for up to 100 cycles. Residues can go on building up for thousands, so even a growth that isn't marked as still changing may later fall, or stop. By-products never return, one with a metal, Si or B but no C or H leaves no faster than its vapour pressure in that functional allows (where it isn't also a reactant, and the calculated solids and 100 Pa of O2 can make it up; RPBE's is often many powers of ten above the others', and can give false etching), and the face keeps its structure. In a cycle, residues stay on top and block the face, and a solid that their chemical potentials favour is only noted. The precursor was also run by itself, on the steps that all its cycles on this face share, and once more with its metal's carbides, nitrides, oxides and phosphides free to grow and one atomic layer of the film within reach. Any carbon of its own can also become graphite, with no barrier, in a third such run, and in no other. In those three its own O, and its N except on a nitride, are crowded as its other fragments are. No other solid has a surface of its own, so the model can miss the growth of an oxide that ends a real window. The cycles ended sooner only where they repeated exactly, or were very slow to integrate. Any others are marked as still changing if their deposit varied by over 5% plus 0.005 atoms a nm² in the last 30, unless they swing. A swing's mean can depend on the time steps. Bare foreign adatoms that are under 1e-20 a site name no solid, unless the face also holds islands of them, or bare carbon chains.", "crowding": "A fragment's binding weakens as in DFT's layers of it, or of one with the same two or more atoms other than H, and steeply beyond the densest, which a small cell can make too sharp for a large ligand. Any other, and NH3, is raised by the layer's spreading pressure times its van der Waals footprint, and if it's volatile by at most its binding. Any attraction in DFT's layers is left out, unless single atoms gather into islands. A gas with a calculated vapour pressure counts as volatile above 1e-4 Pa, a sharp switch that can itself start or stop the growth. Only this cycle's own layers lend their curves, so another cycle on this face may crowd the same fragment differently. A molecule that may lie on top of the layer takes almost no room, so one that evaporates slowly can pile up past a layer. A metal complex's saddle is raised as its reactants are, and any other by the mean of its two sides. There are no hydrogen bonds between unlike species, so NH3 and H2O are hindered too much. In 5678 of our rev-vdW-DF2 calculations of a fragment or a saddle in a layer of another, made after this rule was chosen, the mean rise was 0.52 eV, and 0.80 eV by this rule, whose mean error was 0.50 eV (77% of the rises' mean size). 40% of those layers were of O, CO, Cl or F, and 75% on pure metals. A full layer can jam, since a step's products need their whole size in it, which can give a false lack of growth. Growth can be very sensitive to those sizes: making one residue 7% smaller cut one cycle's a hundredfold, and giving fragments that differ only in H their own sizes, in place of one, moved some onsets by over 200 K, in several functionals alike. The model also assumes that H crowds only H, that bare metal atoms crowd only each other, that a co-reactant's own O, N, halogen, Si, B, Al or Zn species crowd only each other (but for O beside a halide or oxide precursor), and that all the rest crowd each other. In DFT's layers those groups do crowd each other. The assumption stands in for a real layer's defects and for reactions on top of it, so the groups' amounts can add up to more than a real face holds. One further run has a single group. Where a layer was calculated in two cells, and its lone fragment binds more strongly in the wider one than in the narrower, that gain is left out, as is any smaller repulsion."}, "checks_against_measurements": ["This model missed our pass mark against published processes (70% of each outcome right, and temperatures within 50 K, better than guessing their median and 75% in order). So did an earlier version, whose cases guided its changes. It ran at its own doses, on flat faces, and is fitted to no case, but wasn't built blind to any. Growth counted, self-limited or not, at any temperature that the paper tried, unless one foreign solid stayed favoured. The figures are rev-vdW-DF2's. Its new cases are too few for a pass. Of 6 processes that grew the metal, it grew it in 3, but all of those are just old cases with one more dose. In 6 that grew an oxide or a nitride, it grew no metal, but nothing else either. For 7 precursors, its temperatures of decomposition were a mean 219 K from the published ones (42% of the absolute temperature; +162 K with its sign), or 120 K (23%; +40 K) if their carbon can become graphite, against 85 K for guessing their median. Many of the published ones are only upper bounds, and one is disputed. On the old cases, which are no test of the changes, it grew the metal in 19 of the 24 that did (RPBE in 4, and rev-vdW-DF2 in 2 if every adsorbate crowds every other), and wrongly in 3 of the 11 that didn't. It was off by 78 K (16%; +58 K) in 18 lowest reported temperatures of growth, against 47 K for guessing, and by 267 K (50%; +255 K) in 8 of decomposition, or 126 K (24%; +37 K) with graphite, against 86 K. Temperatures outside 50 to 650 °C count as those ends, and without graphite 9 of the 15 precursors didn't decompose below 650 °C. Most of the processes that grew the metal burn the ligands of Ru, Rh or Ir, and none confirms the model's growth from a chloride, or of a silicide or an aluminide.", "Against the tabulated enthalpies of 26 whole reactions of 12 precursors (halides, carbonyls and RuO₄), for each molecule of precursor, the mean absolute error was 1.57 eV (47% of the mean size) in rev-vdW-DF2, 1.59 (47%) in r²SCAN+rVV10, 1.94 (57%) in optB88-vdW and 1.76 (52%) in RPBE. Every one was too far uphill in every method, so the methods' spread doesn't show this error. VASP repeated three of them in all but RPBE, and was a further 0.05 to 0.36 eV uphill (2% to 13% of the error). In rev-vdW-DF2, 93 differences between them of over 0.3 eV (5.1 on average) were 15% off, and 95% had the right sign. So rev-vdW-DF2 missed our pass mark (0.5 eV and 15%). For 3 that burn two precursors' ligands, the mean absolute error was 5.53 eV (8.9% of the mean size) in rev-vdW-DF2, 4.46 (7.1%) in r²SCAN+rVV10, 5.67 (9.1%) in optB88-vdW and 4.88 (7.8%) in RPBE. So rev-vdW-DF2 missed our pass mark (the same).", "Against 15 barriers of small molecules on Ru, Rh, Ir and NiAl, derived from measurements (three are those of functionals that match molecular beams, one of them RPBE), the mean absolute error was 0.41 eV (46% of the mean size) in rev-vdW-DF2, 0.50 (55%) in r²SCAN+rVV10, 0.35 (39%) in optB88-vdW and 0.16 (18%) in RPBE. On average rev-vdW-DF2 put the 7 from the gas 0.56 eV (77%) too low, the 5 splittings on the surface 0.29 eV (31%) too low and the 3 recombinations 0.28 eV (22%) too high. In rev-vdW-DF2, 29 differences between them of over 0.2 eV (0.87 on average) were 58% off, and 86% had the right sign. So rev-vdW-DF2 missed our pass mark (0.2 eV and 25%, with differences under 50% off and 85% right in sign). RPBE met it. Trends between faces are barely tested. No measured case had a halogen, a precursor or a large ligand, or was on Mo or a silicide.", "Against 9 binding energies of H, O and small molecules on Ru, Rh and Ir, derived from measurements, the mean absolute error was 0.33 eV (29% of the mean size) in rev-vdW-DF2, 0.49 (43%) in r²SCAN+rVV10, 0.33 (29%) in optB88-vdW and 0.29 (25%) in RPBE. In rev-vdW-DF2, all of them were too strong. RPBE's error is mostly that of NH₃ and two alkanes, which it binds too weakly or not at all. In rev-vdW-DF2, 7 differences between them of over 0.2 eV (0.61 on average) were 25% off, and 100% had the right sign. So rev-vdW-DF2 missed our pass mark (0.2 eV and 25%, with differences under 50% off and 85% right in sign). Trends between faces are barely tested. No measured case had a halogen, a precursor or a large ligand, or was on Mo or a compound."], "this_network": {"fragments": 47, "steps": {"with a saddle": 71, "with no saddle on their lowest proposed path": 3}, "layers": 11}, "how_steps_are_given": "Each functional's list is the reaction energy and the barrier (electronic, in eV), and log10 of the rate constant per second at 200, 300 and 400 °C. All are for the bare face, and count from reactants that lie apart, so crowding changes them. A rate is the constant times each reactant's coverage, and a landing's is for one site at its dose's pressure. The bonds and the prefactor are rev-vdW-DF2's, and the prefactor goes with the electronic barrier at 300 °C. The lists of fastest steps rank only scissions, chosen transfers and desorption, and not additions or most other reverse steps, which may be faster.", "cycle": {"simulation": "rev-vdW-DF2's at 250 °C", "outcome": "self-limited growth", "its last cycle's balance for each Rh atom, to two figures, without traces but with side reactions, which an endless supply of gas can make huge": "Rh(CH2CHCH2)(CO)2(g) + 0.79 H2(g) → Rh(s) + 0.82 CH3CHCH2(g) + 0.13 C2H4(g) + 2 CO(g) + 0.29 CH4(g)", "route": "One closed route along that cycle's net flows, for one unit of Rh. Others run beside it, so its net reaction needn't be the balance.", "net": {"reaction": "Rh(CH2CHCH2)(CO)2(g) + 1/2 H2(g) → Rh(s) + CH3CHCH2(g) + 2 CO(g)", "electronic energy, and free energy at 200, 300 and 400 °C with each gas at 1 bar, in eV": {"rev-vdW-DF2": [0.66, -0.41, -0.63, -0.84], "r²SCAN+rVV10": [0.69, -0.37, -0.59, -0.81], "optB88-vdW": [0.62, -0.44, -0.66, -0.88], "RPBE": [0.76, -0.31, -0.53, -0.74]}, "agreement": "The functionals agree on the sign at 300 °C, where they differ by up to 0.13 eV, or 22% of its mean size.", "by_other_methods": {"about": "Enthalpy at 298 K, partly from measurement. The gases and the solid's free atoms are in each method, in Gaussians, with rev-vdW-DF2's vibrations. The atoms condense by their elements' measured enthalpies of sublimation (CRC Handbook, 2000), and a compound forms from its elements in rev-vdW-DF2. It has no spin–orbit coupling, whose lowering of a heavy atom would put deposition further downhill. No rate or simulation uses it. Against the tabulated enthalpies of 12 reductions of gaseous halides and oxides by H₂, the mean absolute error was 0.46 eV (20% of the mean size) in ωB97M-V, 0.55 (23%) in ωB97M(2) and 0.35 (15%) in CCSD(T). So ωB97M-V missed our pass mark (0.5 eV and 15%). On the 26 reactions by which the slabs' methods were checked, the mean absolute error was 0.72 eV (21% of the mean size) in ωB97M-V, 0.85 (25%) in ωB97M(2) and 0.32 (9.4%) in CCSD(T). On the 3 that burn ligands, the mean absolute error was 1.68 eV (2.7% of the mean size) in ωB97M-V, 1.68 (2.7%) in ωB97M(2) and 0.32 (2.1%) in CCSD(T) (on the 1 that gave a value). No scored case had Rh or Ir.", "enthalpy_at_25_°C_eV": {"CCSD(T)": -0.06, "ωB97M-V": -0.48, "ωB97M(2)": 0.17}}}, "doses": [{"dose": "Rh(CH2CHCH2)(CO)2", "sum": "Rh(CH2CHCH2)(CO)2(g) → Rh(s) + 4/5 CH3CHCH2(g) + 1/5 CCHC* + 2 CO(g)", "steps": [{"step": "Rh(CH2CHCH2)(CO)2(g) → Rh(CH2CHCH2)(CO)2*", "rev-vdW-DF2": [-4.3, 0.0, 3.8, 3.7, 3.7], "r²SCAN+rVV10": [-4.9, 0.0, 3.8, 3.7, 3.7], "optB88-vdW": [-4.17, 0.0, 3.8, 3.7, 3.7], "RPBE": [-2.3, 0.0, 3.8, 3.7, 3.7]}, {"step": "Rh(CH2CHCH2)(CO)2* → Rh(CH2CHCH2)(CO)* + CO*", "rev-vdW-DF2": [-0.39, 0.11, 12.1, 12.2, 12.4], "r²SCAN+rVV10": [-0.43, 0.13, 11.8, 12.1, 12.2], "optB88-vdW": [-0.39, 0.06, 12.5, 12.6, 12.7], "RPBE": [-0.48, 0.05, 12.7, 12.8, 12.9], "bonds_at_the_saddle": "Rh–C 2.36 Å", "log10_prefactor": 13.2}, {"step": "Rh(CH2CHCH2)(CO)* → Rh(CH2CHCH2)* + CO*", "rev-vdW-DF2": [-0.05, 0.39, 8.5, 9.2, 9.7], "r²SCAN+rVV10": [-0.01, 0.4, 8.5, 9.2, 9.7], "optB88-vdW": [-0.04, 0.41, 8.3, 9.1, 9.6], "RPBE": [-0.11, 0.48, 7.6, 8.5, 9.1], "bonds_at_the_saddle": "Rh–C 2.44 Å", "log10_prefactor": 12.7}, {"step": "Rh(CH2CHCH2)* → Rh* + CH2CHCH2*", "note": "Its lowest proposed path had no saddle. Any further barrier is the height of a pose on that path over the lowest one.", "rev-vdW-DF2": [-0.13, 0.05, 12.5, 12.7, 12.9], "r²SCAN+rVV10": [-0.11, 0.08, 12.2, 12.5, 12.7], "optB88-vdW": [-0.18, 0.0, 13.0, 13.1, 13.1], "RPBE": [-0.23, 0.0, 13.0, 13.1, 13.1], "log10_prefactor": 13.1}, {"step": "CH2CHCH2* → CH2CHCH* + H*", "times": "1/5", "rev-vdW-DF2": [0.26, 0.68, 6.4, 7.4, 8.2], "r²SCAN+rVV10": [0.17, 0.68, 6.4, 7.4, 8.1], "optB88-vdW": [0.36, 0.76, 5.6, 6.7, 7.6], "RPBE": [0.57, 0.85, 4.6, 5.9, 6.9], "bonds_at_the_saddle": "C–H 1.64 Å", "log10_prefactor": 13.4}, {"step": "CH2CHCH* → CHCHCH* + H*", "times": "1/5", "rev-vdW-DF2": [-0.28, 0.45, 9.7, 10.3, 10.7], "r²SCAN+rVV10": [-0.38, 0.4, 10.2, 10.7, 11.0], "optB88-vdW": [-0.21, 0.57, 8.3, 9.2, 9.7], "RPBE": [-0.09, 0.66, 7.4, 8.4, 9.1], "bonds_at_the_saddle": "C–H 1.45 Å", "log10_prefactor": 14.2}, {"step": "CHCHCH* → CHCHC* + H*", "times": "1/5", "rev-vdW-DF2": [-0.53, 0.21, 12.0, 12.2, 12.4], "r²SCAN+rVV10": [-0.59, 0.19, 12.2, 12.4, 12.5], "optB88-vdW": [-0.47, 0.29, 11.1, 11.5, 11.7], "RPBE": [-0.58, 0.17, 12.5, 12.6, 12.7], "bonds_at_the_saddle": "C–H 1.43 Å", "log10_prefactor": 14.1}, {"step": "CHCHC* → CCHC* + H*", "times": "1/5", "rev-vdW-DF2": [0.36, 0.97, 4.5, 6.1, 7.2], "r²SCAN+rVV10": [0.32, 0.97, 4.5, 6.1, 7.2], "optB88-vdW": [0.46, 1.09, 3.3, 5.1, 6.4], "RPBE": [0.5, 1.13, 2.9, 4.8, 6.1], "bonds_at_the_saddle": "C–H 1.56 Å", "log10_prefactor": 14.7}, {"step": "CH2CHCH2* + H* → CH3CHCH2*", "times": "4/5", "rev-vdW-DF2": [0.47, 0.63, 5.9, 7.1, 7.9], "r²SCAN+rVV10": [0.54, 0.69, 5.3, 6.6, 7.5], "optB88-vdW": [0.43, 0.66, 5.6, 6.8, 7.7], "RPBE": [0.37, 0.6, 6.2, 7.4, 8.2], "bonds_at_the_saddle": "C–H 1.38 Å", "log10_prefactor": 12.6}, {"step": "CH3CHCH2* → CH3CHCH2(g)", "times": "4/5", "rev-vdW-DF2": [1.68, 1.68, -0.3, 2.7, 4.8], "r²SCAN+rVV10": [1.95, 1.95, -3.2, 0.3, 2.7], "optB88-vdW": [1.64, 1.64, 0.1, 3.0, 5.0], "RPBE": [0.77, 0.77, 9.4, 10.7, 11.6], "log10_prefactor": 17.4}, {"step": "CO* → CO(g)", "times": "2", "rev-vdW-DF2": [2.17, 2.17, -6.7, -2.8, -0.1], "r²SCAN+rVV10": [2.37, 2.37, -8.8, -4.5, -1.6], "optB88-vdW": [2.11, 2.11, -6.1, -2.3, 0.3], "RPBE": [1.76, 1.76, -2.3, 0.9, 3.0], "log10_prefactor": 16.3}, {"step": "Rh* → Rh(s)", "reaction_energy_eV": {"rev-vdW-DF2": -0.4, "r²SCAN+rVV10": -0.39, "optB88-vdW": -0.38, "RPBE": -0.34}}]}, {"dose": "H2", "sum": "1/5 CCHC* + 1/2 H2(g) → 1/5 CH3CHCH2(g)", "steps": [{"step": "H2(g) → H2*", "times": "1/2", "rev-vdW-DF2": [-0.59, 0.0, 5.8, 5.7, 5.7], "r²SCAN+rVV10": [-0.75, 0.0, 5.8, 5.7, 5.7], "optB88-vdW": [-0.52, 0.0, 5.8, 5.7, 5.7], "RPBE": [-0.38, 0.0, 5.8, 5.7, 5.7]}, {"step": "H2* → 2 H*, with no saddle by assumption", "times": "1/2", "note": "Many starts of H2* fell apart as they relaxed on the learned potential PET-MAD, so the simulation lets it split and rejoin with no saddle, beside any path that has one. DFT didn't test that.", "reaction_energy_eV": {"rev-vdW-DF2": -0.54, "r²SCAN+rVV10": -0.6, "optB88-vdW": -0.52, "RPBE": -0.48}}, {"step": "CCHC* + H* → CHCHC*", "times": "1/5", "rev-vdW-DF2": [-0.36, 0.61, 6.5, 7.7, 8.5], "r²SCAN+rVV10": [-0.32, 0.65, 6.1, 7.3, 8.2], "optB88-vdW": [-0.46, 0.63, 6.3, 7.5, 8.4], "RPBE": [-0.5, 0.63, 6.4, 7.5, 8.4], "bonds_at_the_saddle": "C–H 1.56 Å", "log10_prefactor": 13.0}, {"step": "CHCHC* + H* → CHCHCH*", "times": "1/5", "rev-vdW-DF2": [0.53, 0.74, 5.1, 6.5, 7.5], "r²SCAN+rVV10": [0.59, 0.78, 4.6, 6.1, 7.1], "optB88-vdW": [0.47, 0.76, 4.8, 6.3, 7.3], "RPBE": [0.58, 0.74, 5.0, 6.4, 7.4], "bonds_at_the_saddle": "C–H 1.43 Å", "log10_prefactor": 13.0}, {"step": "CHCHCH* + H* → CH2CHCH*", "times": "1/5", "rev-vdW-DF2": [0.28, 0.73, 5.5, 6.8, 7.7], "r²SCAN+rVV10": [0.38, 0.78, 4.9, 6.3, 7.3], "optB88-vdW": [0.21, 0.78, 4.9, 6.3, 7.3], "RPBE": [0.09, 0.75, 5.2, 6.6, 7.6], "bonds_at_the_saddle": "C–H 1.45 Å", "log10_prefactor": 13.2}, {"step": "CH2CHCH* + H* → CH2CHCH2*", "times": "1/5", "rev-vdW-DF2": [-0.26, 0.42, 8.3, 9.1, 9.7], "r²SCAN+rVV10": [-0.17, 0.52, 7.2, 8.2, 8.9], "optB88-vdW": [-0.36, 0.4, 8.4, 9.2, 9.8], "RPBE": [-0.57, 0.28, 9.7, 10.3, 10.7], "bonds_at_the_saddle": "C–H 1.64 Å", "log10_prefactor": 12.8}, {"step": "CH2CHCH2* + H* → CH3CHCH2*", "times": "1/5", "values": "as above"}, {"step": "CH3CHCH2* → CH3CHCH2(g)", "times": "1/5", "values": "as above"}]}]}, "competing_reactions": {"fastest_steps_of_each_reactant_and_ligand": {"Rh(CH2CHCH2)(CO)2*": [{"step": "Rh(CH2CHCH2)(CO)2* → Rh(CO)2* + CH2CHCH2*", "rev-vdW-DF2": [-0.41, 0.04, 12.7, 12.8, 12.9], "r²SCAN+rVV10": [-0.42, 0.09, 12.2, 12.4, 12.5], "optB88-vdW": [-0.42, 0.0, 13.0, 13.1, 13.1], "RPBE": [-0.59, 0.0, 13.0, 13.1, 13.1], "log10_prefactor": 13.2}, {"step": "Rh(CH2CHCH2)(CO)2* → Rh(CH2CHCH2)(CO)* + CO*", "values": "as above"}, {"step": "Rh(CH2CHCH2)(CO)2* → Rh(CH2CHCH)(CO)2* + H*", "rev-vdW-DF2": [-0.11, 0.38, 9.6, 10.2, 10.6], "r²SCAN+rVV10": [-0.14, 0.4, 9.4, 10.0, 10.4], "optB88-vdW": [-0.1, 0.41, 9.3, 9.9, 10.4], "RPBE": [-0.05, 0.44, 9.0, 9.7, 10.2], "log10_prefactor": 13.5}, {"step": "Rh(CH2CHCH2)(CO)2* → Rh(CH2CHCH2)(CO)2(g)", "rev-vdW-DF2": [4.3, 4.3, -27.2, -19.3, -13.7], "r²SCAN+rVV10": [4.9, 4.9, -33.7, -24.6, -18.3], "optB88-vdW": [4.17, 4.17, -25.9, -18.2, -12.8], "RPBE": [2.3, 2.3, -5.9, -1.7, 1.2], "log10_prefactor": 18.5}], "H2*": [{"step": "H2* → 2 H*", "rev-vdW-DF2": [-0.54, 0.01, 13.0, 13.1, 13.1], "r²SCAN+rVV10": [-0.6, 0.0, 13.0, 13.1, 13.1], "optB88-vdW": [-0.52, 0.03, 13.0, 13.1, 13.1], "RPBE": [-0.48, 0.02, 13.0, 13.1, 13.1], "bonds_at_the_saddle": "H–H 1.06 Å", "log10_prefactor": 13.2}, {"step": "H2* → H2(g)", "rev-vdW-DF2": [0.59, 0.59, 8.3, 9.3, 10.0], "r²SCAN+rVV10": [0.75, 0.75, 6.5, 7.8, 8.7], "optB88-vdW": [0.52, 0.52, 9.0, 9.8, 10.4], "RPBE": [0.38, 0.38, 10.5, 11.1, 11.5], "log10_prefactor": 14.4}], "CH2CHCH2*": [{"step": "CH2CHCH2* → CH2CHCH* + H*", "values": "as above"}], "CO*": [{"step": "CO* → C* + O*", "rev-vdW-DF2": [0.45, 1.7, -5.8, -2.8, -0.6], "r²SCAN+rVV10": [0.34, 1.67, -5.5, -2.5, -0.4], "optB88-vdW": [0.59, 1.78, -6.7, -3.5, -1.2], "RPBE": [0.75, 2.07, -9.8, -6.0, -3.4], "bonds_at_the_saddle": "C–O 2.04 Å", "log10_prefactor": 12.2}, {"step": "CO* → CO(g)", "values": "as above"}]}, "the_precursor_alone": {"about": "One dose and purge of the precursor on the clean face at 400 °C, in rev-vdW-DF2's simulation.", "gases_given_off_less_taken_up_per_nm2": {"CO(g)": 16, "H2(g)": 11, "Rh(CH2CHCH2)(CO)2(g)": -8.1, "CH3CHCH2(g)": 2.6, "C2H2(g)": 0.73}, "left_on_each_nm2": {"C2*": 6.6, "C*": 1.5}, "one_of_its_routes": "Rh(CH2CHCH2)(CO)2(g) → Rh(s) + 5/6 CH3CHCH2(g) + 2 CO(g) + 1/4 C2*", "steps": [{"step": "Rh(CH2CHCH2)(CO)2(g) → Rh(CH2CHCH2)(CO)2*", "values": "as above"}, {"step": "Rh(CH2CHCH2)(CO)2* → Rh(CH2CHCH2)(CO)* + CO*", "values": "as above"}, {"step": "Rh(CH2CHCH2)(CO)* → Rh(CH2CHCH2)* + CO*", "values": "as above"}, {"step": "Rh(CH2CHCH2)* → Rh* + CH2CHCH2*", "values": "as above"}, {"step": "CH2CHCH2* → CH2CHCH* + H*", "times": "1/6", "values": "as above"}, {"step": "CH2CHCH* → CHCHCH* + H*", "times": "1/6", "values": "as above"}, {"step": "CHCHCH* → CHCHC* + H*", "times": "1/6", "values": "as above"}, {"step": "CHCHC* → CCHC* + H*", "times": "1/6", "values": "as above"}, {"step": "CCHC* → CHC* + C*", "times": "1/6", "rev-vdW-DF2": [-0.89, 1.06, 2.3, 4.2, 5.6], "r²SCAN+rVV10": [-1.07, 1.0, 3.0, 4.8, 6.0], "optB88-vdW": [-0.8, 1.21, 0.8, 2.9, 4.5], "RPBE": [-0.83, 1.16, 1.3, 3.4, 4.9], "bonds_at_the_saddle": "C–C 1.80 Å", "log10_prefactor": 13.6}, {"step": "CHC* → C2* + H*", "times": "1/6", "rev-vdW-DF2": [0.39, 1.05, 3.4, 5.1, 6.4], "r²SCAN+rVV10": [0.32, 1.05, 3.4, 5.2, 6.4], "optB88-vdW": [0.44, 1.11, 2.7, 4.6, 5.9], "RPBE": [0.48, 1.13, 2.5, 4.5, 5.8], "bonds_at_the_saddle": "C–H 1.56 Å", "log10_prefactor": 14.4}, {"step": "CH2CHCH2* + H* → CH3CHCH2*", "times": "5/6", "values": "as above"}, {"step": "CH3CHCH2* → CH3CHCH2(g)", "times": "5/6", "values": "as above"}, {"step": "CO* → CO(g)", "times": "2", "values": "as above"}, {"step": "2 C* → C2*", "times": "1/12", "rev-vdW-DF2": [0.57, 2.02, -8.1, -4.4, -1.8], "r²SCAN+rVV10": [0.72, 2.25, -10.6, -6.4, -3.5], "optB88-vdW": [0.42, 1.91, -7.0, -3.4, -1.0], "RPBE": [0.5, 1.9, -6.9, -3.4, -0.9], "bonds_at_the_saddle": "C–C 1.93 Å", "log10_prefactor": 13.3}, {"step": "Rh* → Rh(s)", "values": "as above"}]}, "by_thermodynamics": {"about": "Each reactant's most favourable overall reaction by itself or with the film, whatever its rate, among the calculated solids and this network's gases, by rev-vdW-DF2's free energy at 300 °C.", "Rh(CH2CHCH2)(CO)2": {"reaction": "Rh(CH2CHCH2)(CO)2(g) → Rh(s) + 11/4 C(s) + CO2(g) + 5/4 CH4(g)", "electronic energy, and free energy at 200, 300 and 400 °C with each gas at 1 bar, in eV": {"rev-vdW-DF2": [-2.98, -3.39, -3.47, -3.55], "r²SCAN+rVV10": [-3.1, -3.51, -3.59, -3.67], "optB88-vdW": [-2.92, -3.33, -3.41, -3.49], "RPBE": [-2.18, -2.58, -2.67, -2.74]}, "agreement": "The functionals agree on the sign at 300 °C, where they differ by up to 0.92 eV, or 28% of its mean size."}, "H2": "none"}, "decomposition_in_the_gas": {"method": "Single points in Gaussian bases in our DFT code, on PBE0-D3(BJ) structures, for the single steps that a search with the learned potential OrbMol-v2 found likeliest. Saddles have transition-state theory's rates, and bonds that break without one a ceiling, from rejoining at every collision. The rates are for 10 Pa of the vapour in 100 Pa of N2, and are forward ones alone, so less is lost where the products rejoin. Surfaces, chains and routes of several steps aren't counted, and can be far faster. Against 5 measured rates of silanes' and aluminium alkyls' eliminations at high pressure, the rates were off by a mean factor of 18.1 in ωB97M-V, 19.8 in PBE0-D3(BJ) and 86.0 in r²SCAN-D4. As free-energy barriers, in ωB97M-V, 8 differences between them of over 0.2 eV (0.68 on average) were 29% off, and 100% had the right sign. So ωB97M-V missed our pass mark (tenfold, with differences under 50% off and 85% right in sign). No transition metal's rate was checked, nor the slowing at low pressure. These rates aren't in the simulation.", "Rh(CH2CHCH2)(CO)2": {"fastest_at_400_°C": "Rh(CH2CHCH2)(CO)2 → Rh(CH2CHCH2)(CO) + CO", "log10 of a ceiling on the calculated channels' forward rate per second at 200, 300 and 400 °C": {"ωB97M-V": [-1.3, 1.8, 3.7], "PBE0-D3(BJ)": [-3.8, 0.0, 2.5], "r²SCAN-D4": [-5.3, -1.3, 1.5], "ωB97M(2)": [-3.3, 0.4, 2.8], "CCSD(T)": [-2.2, 1.2, 3.3]}}, "H2": {"fastest_at_400_°C": "H2 → 2 H", "log10 of a ceiling on the calculated channels' forward rate per second at 200, 300 and 400 °C": {"ωB97M-V": [-39.8, -31.6, -25.8], "PBE0-D3(BJ)": [-38.0, -30.1, -24.5], "r²SCAN-D4": [-39.4, -31.3, -25.6], "ωB97M(2)": [-39.8, -31.6, -25.8], "CCSD(T)": [-40.2, -31.9, -26.1]}}}}, "simulated_growth": {"about": "Simulated every 25 °C. Growth is the metal's atoms a nm² in the last cycle, and counts from 0.15. It's unlimited, as in chemical vapour deposition, if it's over 30 or if a dose of the precursor by itself still deposits over a quarter as much after 200 to 1,900 s of it, on the shared steps, which lack any traps or routes that this cycle's add. That deposit may then still be changing, by tenfold or more. What one reactant deposits otherwise is named at about that share, and etching is a net loss of the metal. Such rates assume an endless supply of gas. Self-limited growth needn't be saturated, since the cycle may clear the residues that stop a reactant by itself. A window is where growth is self-limited, the metal's share of the deposit is within 9 at.% of the film's, the precursor doesn't go on depositing with its residues, and no foreign solid is named. One is named only if it's favoured at the end of every dose (in unlimited growth, of the precursor's), among the elements and the incomplete set of compounds, nearly all binary, that were calculated. The face also has to hold over one atom a nm² of each of its foreign elements, even if only in whole ligands, so a solid may be favoured within a window too. Of several, the one that gains most for each of its atoms is named, though another may be more stable. Wherever growth passed those tests as self-limited, up to five cycles were also run with the precursor's dose 100 times as long, and likewise with that of any co-reactant with Al or Zn. The precursor's part of a deposit is its metal, and that co-reactant's is all the rest. Unless that part was then under 4.5 atoms a nm², or under 7.5 times the usual growth, whole runs followed with the dose 10 and 100 times as long, and one that swings gives its mean. A rise from one length to the next is steep if each usual dose's length adds over 0.15 atoms a nm², and over a quarter of the usual growth. Growth doesn't count as self-limited where that part passes 45 atoms a nm² (80 for the precursor on a metal, with a co-reactant of Si or B, or with one of Al or Zn where the precursor alone deposits under 0.15) with or after a steep rise, even if it then levels off. Where the hundredfold dose gave under 45, but over 13.5 and over 22.5 times the usual growth, a dose 1,000 times as long was run too, which counts only if its own rise is steep. All those runs start from the clean face, which a longer dose can poison sooner, so a rise can be missed. The amounts are given up to 400 °C, and not for the further runs. All four functionals put every checked deposition from a halide, a carbonyl or RuO4 too far uphill, by about half of its enthalpy's mean size, so a lack of growth, or etching, may be false even where they agree.", "doubt": "In the model all sites are alike, and each fragment and top has the best place that was found, so on this face every site can act as the step's edge, and the terraces have no paths of their own. As the precursor lands, a ligand already lets go of much of its hold on the metal, so its binding includes that, and its first barriers aren't those of the whole molecule. Whether a search finds such a form is partly chance, and can make similar precursors' binding differ by over 2 eV. The precursor's carbon has no sink in the model's main runs, so any that stays shuts the face, and limits the growth by assumption. A lack of deposition by the precursor alone, or a window's upper end, is therefore no sign that it's stable. In the other limit, if its carbon can also become graphite with no barrier, which may be too easy, the precursor alone first goes on depositing at 200 °C in rev-vdW-DF2. Only bare C atoms and chains become graphite, so any other fragments can jam the face, and delay that by over 100 K.", "rev-vdW-DF2": {"°C": [100, 150, 200, 250, 300, 350, 400], "Rh in a cycle": [1.8, 1.9, 3.8, 8.5, 14, 12, 7.7], "Rh from the precursor alone, with no sink for its carbon": [0.0062, 0, 0.0073, 0.011, 0.0099, 0.02, 0.071], "Rh from the precursor alone, if its residues can form solids, and its carbon graphite, with no barrier": [0.0062, 0.011, 4.7, 12, 86, 660, 3700], "C left in broken ligands by its first dose": [8.6, 8.7, 9.7, 12, 14, 14, 15]}, "r²SCAN+rVV10": {"°C": [100, 150, 200, 250, 300, 350, 400], "Rh in a cycle": [1.5, 1.6, 2.3, 5.7, 16, 16, 14], "Rh from the precursor alone, with no sink for its carbon": [0, 0.029, 0.027, 0.015, 0.01, 0.0099, 0.024], "Rh from the precursor alone, if its residues can form solids, and its carbon graphite, with no barrier": [0, 0.029, 0.22, 7.3, 53, 630, 4600], "C left in broken ligands by its first dose": [9.6, 8.5, 9.3, 10, 13, 14, 15]}, "optB88-vdW": {"outcomes": {"50 to 150 °C": "self-limited growth", "175 °C": "self-limited growth, with solid C favoured", "200 to 325 °C": "self-limited growth", "350 to 650 °C": "unlimited growth, with solid C favoured"}, "°C": [100, 150, 200, 250, 300, 350, 400], "Rh in a cycle": [2.1, 2.0, 4.1, 9.0, 14, 19, 33], "Rh from the precursor alone, with no sink for its carbon": [0.005, 0.027, 0.029, 0.038, 0.82, 5.9, 24], "Rh from the precursor alone, if its residues can form solids, and its carbon graphite, with no barrier": [0.005, 0.029, 0.039, 1.6, 22, 95, 550], "atoms a nm² in a cycle with longer doses of Rh(CH2CHCH2)(CO)2": {"325 °C": {"times as long": [1, 10, 100], "Rh": [16, 39, 250]}}, "C left in broken ligands by its first dose": [5.3, 7.0, 9.3, 12, 13, 14, 14]}, "RPBE": {"°C": [100, 150, 200, 250, 300, 350, 400], "Rh in a cycle": [1.0, 2.6, 13, 16, 14, 9.1, 6.1], "Rh from the precursor alone, with no sink for its carbon": [0, 0.012, 0.011, 0, 0, 0.019, 0.069], "Rh from the precursor alone, if its residues can form solids, and its carbon graphite, with no barrier": [0, 0.035, 2.3, 35, 290, 2600, 14000], "atoms a nm² in a cycle with longer doses of Rh(CH2CHCH2)(CO)2": {"75 °C": {"times as long": [1, 10, 100], "Rh": [0.44, 5.2, 5.1]}}, "still_changing_in_the_last_cycle": "75 °C", "C left in broken ligands by its first dose": [3.9, 6.0, 11, 11, 11, 11, 10]}, "rev-vdW-DF2, if every adsorbate crowds every other": {"50 to 175 °C": "self-limited growth", "200 to 275 °C": "self-limited growth, with solid C favoured", "300 °C": "self-limited growth", "325 °C": "growth; the deposit rises steeply with a longer dose of Rh(CH2CHCH2)(CO)2, to several layers", "350 to 650 °C": "unlimited growth, with solid C favoured"}}, "one_simulated_cycle": {"about": "Cycle 8 of rev-vdW-DF2's simulation at 250 °C, on each nm². Only the largest amounts are given.", "doses": [{"dose": "Rh(CH2CHCH2)(CO)2", "gases_given_off_less_taken_up": {"CO(g)": 17, "Rh(CH2CHCH2)(CO)2(g)": -8.5, "CH3CHCH2(g)": 6.1, "H2(g)": 2.0, "C2H2(g)": 0.0055}, "left_after_its_purge": {"C2*": 3.3, "C*": 1.5, "CCHC*": 1.1, "CHC*": 0.49}}, {"dose": "H2", "gases_given_off_less_taken_up": {"H2(g)": -8.7, "CH4(g)": 2.4, "C2H4(g)": 1.1, "CH3CHCH2(g)": 0.81}, "left_after_its_purge": {"C2*": 2.4, "C*": 0.26, "CHC*": 0.15}}]}, "simulated_window_up_to_400_°C": {"rev-vdW-DF2": "50 to 175 and 225 to 400 °C", "r²SCAN+rVV10": "50 to 400 °C", "optB88-vdW": "50 to 150 and 200 to 325 °C", "RPBE": "50 to 75 and 200 to 400 °C", "agreement": "All have one, and share 50 to 75 and 225 to 325 °C.", "rev-vdW-DF2, if every adsorbate crowds every other": "50 to 175 and 300 °C", "what the precursor's own deposition leaves of each window if its carbon can also become graphite with no barrier": {"rev-vdW-DF2": "50 to 175 °C", "r²SCAN+rVV10": "50 to 200 °C", "optB88-vdW": "50 to 150 and 200 to 250 °C", "RPBE": "50 to 75 and 200 °C"}, "caveat": "Within rev-vdW-DF2's window, a long dose of the precursor by itself favours solid C. It might go on decomposing on that solid, which the model can't show, so a real window may end far lower.", "solids_within_a_cycle": "At 250 °C rev-vdW-DF2 favours solid C after Rh(CH2CHCH2)(CO)2, by 1.11 eV an atom. The model keeps such atoms on top, for another dose to remove, so a real film may be less pure, or that solid.", "self-limited growth, without the window's other conditions": {"rev-vdW-DF2": "50 to 400 °C", "r²SCAN+rVV10": "50 to 400 °C", "optB88-vdW": "50 to 325 °C", "RPBE": "50 to 400 °C"}}}